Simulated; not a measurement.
{"formula": "CsCe2Br6", "space_group": "P-31m", "property": "magnetic ground state among collinear orders", "method": {"name": "r²SCAN+U (U = 1 eV on Ce)", "program": "dft", "known_error": "On oxides and halides of Ce and uranium we have tested it on only two measured magnets, which are too few to give its error."}, "notes": ["The moments are spins alone, and a site's is that within a sphere whose radius is about 0.4 of its atom's shortest bond.", "In our tests on UO₂, CeO₂ and CeF₃, the gap in r²SCAN+U was about 1 to 3 eV too narrow (against the measured gaps in Chen and Kaltsoyannis, J. Phys. Chem. C 126, 11426, 2022; Lukens et al., Chemical Science, 2023; and Itoh et al., Journal of Luminescence, 2009)."], "caution": "Some of these results are doubtful; see the notes after them.", "structure": {"cell": {"a": 7.868, "c": 7.747}, "sites": [["Cs", "1a", 0, 0, 0], ["Ce", "2d", "1/3", "2/3", 0.5], ["Br", "6k", 0.3751, 0, 0.2787]], "relaxed_in": "r²SCAN+U (U = 1 eV on Ce)", "starting_structure": "a calculated one from the Alexandria database"}, "values": {"magnetic_order": "ferromagnetic", "kind_of_order_is_decided_in_this_method": false, "net_moment_μB_per_formula_unit": 3.0, "magnetisation_T": 0.084, "site_moments_μB": {"Ce": 1.41}}, "ground_state": {"method": "r²SCAN+U", "program": "dft", "energy_above_hull_meV_per_atom": 27}, "notes_on_the_results": {"notes": ["By their coarse meshes of k-points, the list's energies can be several meV off.", "The magnetic order is undecided, since the lowest states are too close to rank with confidence. One of them has opposed spins and no net moment, and the values are for another.", "This is the lowest state found from 14 collinear starts. The list's distances and energies, per Ce, are from rougher runs with fewer k-points, on the structure relaxed from parallel spins. With the full k-points, and relaxed only where that promised a gain, the best other state lies within 0.1 meV per Ce of it. The list leaves out further states, from +2.9 up.", "An order of the f orbitals strains the crystal by up to 0.4% and shifts atoms by up to 0.05 Å, which is averaged out in the structure that is given. Before that averaging, Ce has 6 Br (2 at 2.99, 2 at 3.01 and 2 at 3.02 Å).", "The electrons with a U may settle in several states, and this is the lowest that a search found in this cell. The orbitals with a U have less symmetry than the starting structure, and the atoms were free to follow. The moment on Ce is the spin alone, without the orbital moment, which opposes the spin and is usually larger. A run that starts from free atoms' orbitals, with high parallel spins, ends instead in a metal. That lies 25 meV per atom above the lowest state that a search of the orbitals finds, with both on a starting guess that a learned potential had relaxed and DFT hadn't."]}}